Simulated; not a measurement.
{"formula": "Fe5Co3", "space_group": "Pmmm", "property": "magnetic moments under pressure", "method": {"name": "r²SCAN, from cells of slightly less and more volume with the shape and atoms relaxed, at 0 K", "program": "dft", "known_error": "In our tests of r²SCAN on three strongly magnetic metals, the net moment's fall with pressure was within 12% of the measured one in two of them, but three times too small in YFe₂, and in 29 crystals whose d ln m/d ln V was 1 or more, another meta-GGA found no magnetic order in half, and typically differed by a factor of two in the rest."}, "notes": ["The remaining notes are on the crystal's structure and ground state.", "r²SCAN can give a metal moments that are too large, or that the real one lacks, and can choose the wrong order."], "values": {"log_moment_slope_with_log_volume": 0.42, "hydrostatic_bulk_modulus_GPa": 198}, "structure": {"cell": {"a": 2.83, "b": 4.016, "c": 8.039}, "sites": [["Fe", "1a", 0, 0, 0], ["Fe", "1c", 0, 0, 0.5], ["Fe", "1f", 0.5, 0.5, 0], ["Fe", "2r", 0, 0.5, 0.2511], ["Co", "1h", 0.5, 0.5, 0.5], ["Co", "2s", 0.5, 0, 0.2514]], "relaxed_in": "r²SCAN", "starting_structure": "a calculated one from the Alexandria database"}, "ground_state": {"method": "r²SCAN", "program": "dft", "energy_above_hull_meV_per_atom": 0, "magnetic_order": "ferromagnetic"}, "notes_on_the_results": {"notes": ["With 2% less and more volume (steps of 0.02 in ln V), and the shape and atoms relaxed, in the same magnetic order, the pressure changes by +4.17 and −3.76 GPa, which is a bulk modulus of 198 GPa. Each 1% of volume changes a by 0.30%, b by 0.33% and c by 0.37%.", "The integral of the spin density's size, which is 2.70 μB per atom, changes by −0.82% when squeezed and by +0.86% when stretched, so d ln m/d ln V is 0.42. The net moment changes by −0.101 and +0.113 μB per formula unit."]}, "run_times": {"this_property": ["r²SCAN relaxation in a fixed cell, 8 runs (8 atoms, 936 k-points, spin-polarised): from 16 s to 54 s (both of those: 3 steps) on 16 vCPUs, summing to 4.8 min."]}}